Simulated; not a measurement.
{"formula": "Ac2MnIrO8", "space_group": "P-1", "property": "magnetic ground state among collinear orders", "method": {"name": "r²SCAN+U (U = 1.7 eV on Mn)", "program": "The DFT code, and the DFT code for spin–orbit coupling, in r²SCAN's locally collinear form", "known_error": "On oxides and halides with a U in our tests, it told rightly whether a magnet has a net moment or is an antiferromagnet in 158 of 184, missed measured ordered moments by 0.3 μB on average, and gave an order to 10 of 11 that really have none."}, "notes": ["The moments are spins alone, and a site's is that within a sphere whose radius is about 0.4 of its atom's shortest bond. That holds only a third to three quarters of a 4d or 5d ion's spin.", "A label such as O3 counts that element's sites, in the structure's order.", "The values with spin–orbit coupling rest on a further run, with no atom moved and the spins started along c. All the others leave it out.", "The ground state's two gaps alone don't show whether spin–orbit coupling has inverted the bands.", "The magnetic orders were compared without spin–orbit coupling, which is strong on Ir, and can change which is lowest."], "caution": "Some of these results are doubtful; see the notes after them.", "values": {"magnetic_order": "antiferromagnetic", "kind_of_order_is_decided_in_this_method": false, "net_moment_μB_per_formula_unit": 0.0, "site_moments_μB": {"Mn": [2.63, -2.63], "Ir": [0.4, -0.4], "O3": [0.05, -0.05], "O4": [0.16, -0.16]}, "with_spin_orbit": {"sizes_of_spin_moments_μB": {"Mn": 2.62, "Ir": 0.42, "O": {"from": 0.01, "to": 0.16}}}, "without_it_on_the_same_k_points": {"sizes_of_spin_moments_μB": {"Mn": 2.62, "Ir": 0.41, "O": {"from": 0.02, "to": 0.16}}}, "list_of_orders": [{"order": "the ground state's order (spins opposed in all of the Ir–Mn pairs at 2.98 Å, all of the Mn–Mn pairs at 5.25 Å and all at 6.31 Å)", "energy_meV_per_magnetic_atom": -14.4}, {"order": "Ir opposed to Mn (spins opposed in all of the Ir–Mn pairs at 2.98 Å, none of the Mn–Mn pairs at 5.25 Å and none at 6.31 Å)", "energy_meV_per_magnetic_atom": -14.1}, {"order": "spins opposed in all of the Ir–Mn pairs at 2.98 Å, all of the Mn–Mn pairs at 5.25 Å and none at 6.31 Å", "energy_meV_per_magnetic_atom": -12.2}, {"order": "parallel spins", "energy_meV_per_magnetic_atom": 0}]}, "structure": {"cell": {"a": 5.249, "b": 5.949, "c": 6.306, "alpha": 77.66, "beta": 68.28, "gamma": 76.9}, "sites": [["Mn", "1a", 0, 0, 0], ["Ac", "2i", 0.3685, 0.8232, 0.3436], ["Ir", "1c", 0, 0.5, 0], ["O", "2i", 0.1968, 0.0383, 0.6754], ["O", "2i", 0.2105, 0.7003, 0.0518], ["O", "2i", 0.2263, 0.1805, 0.0508], ["O", "2i", 0.2256, 0.5199, 0.6927]], "relaxed_in": "r²SCAN+U (U = 1.7 eV on Mn)", "starting_structure": "a calculated one from the Alexandria database"}, "ground_state": {"method": "r²SCAN+U", "program": "The DFT code, and the DFT code for spin–orbit coupling, in r²SCAN's locally collinear form", "energy_above_hull_meV_per_atom": 67}, "notes_on_the_results": {"notes": ["By their coarse meshes of k-points, the list's energies can be several meV off.", "The magnetic order is undecided, since the lowest states are too close to rank with confidence. One of them has a net moment of 2.0 μB per formula unit, and the values are for another. Spins are opposed in all of the Ir–Mn pairs at 2.97 Å.", "This is the lowest state found from 17 collinear starts. The list's distances and energies, per Mn or Ir atom, are from rougher runs with fewer k-points, on the structure relaxed from parallel spins. With the two compared states relaxed and with the full k-points, this state lies 14.8 meV per Mn or Ir atom below parallel spins. The list leaves out further states, from −12.1 up.", "The electrons with a U may settle in several states, and this is the lowest that a search found in this cell.", "The crystal has moments on Ir, which has no U, and in our tests on such compounds so narrow a gap in r²SCAN+U was typically a seventh of HSE06's.", "That build's U acts on slightly different orbitals, and its runs started from the ground state's moments, but not from its filling of the orbitals. The two runs' gaps are 0.42 eV with the coupling and 0.16 eV without it. The gap with the coupling is given as it stands, so its difference from the ground state's own gap includes the change of PAW data. With the coupling, single spins ended up to 20° from their starting order and axis, so its changes include that. The spins' common axis was held where it started, and another may be lower in energy.", "With spin–orbit coupling, Ir's spin density can point many ways within each atom, and r²SCAN has no unique form for that. The run with it takes the locally collinear form, which follows the spin's direction at each point. The gap and Ir's spin can depend strongly on that choice, and on the code. The projected form, which is the DFT code's default and takes only the spin along one axis, tends to give narrower gaps, and the multicollinear form wider ones. None is known to be the most accurate.", "The integral of the spin density's size, whatever its direction, is 4.63 μB per formula unit with the coupling and 4.57 without it."]}}